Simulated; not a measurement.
{"formula": "Sr3Ta6Si4O26", "space_group": "P-62m", "property": "point defect", "of": {"defect": "Al on Si's site"}, "method": {"name": "HSE06 supercell at one k-point, with the atoms held where r²SCAN left them after a search in PBEsol, and corrected for its size", "program": "VASP 6.6.1, with our DFT code for the band gap and the permittivities, and pydefect 0.10.1 for the correction", "known_error": "Only two deep acceptors' levels were checked, which were 0.06 and 0.13 eV deeper than measured; it binds localised holes less deeply than our study in r²SCAN, by up to 2 eV in the widest gaps."}, "notes": ["Charges from +1 to −1 were calculated, in a supercell of 117 atoms whose images lie 11.7 Å apart. There, at one mean-value k-point, away from Γ, VASP relaxed eight defect structures with PBEsol, and then, with r²SCAN, the best at each charge that the defect held. A relaxation stops, often at its first step in the second functional, once it is predicted to gain under 4 meV more in the first or 8 meV in the second, and that gain is counted. One that runs out of steps may have up to 50 meV left. The size correction (after Kumagai and Oba) uses a static permittivity of 30 to 71 by axis.", "Only the nearest neighbours are listed, so longer bonds may be left out.", "In such a compound of Ta, HSE06's gap may be too wide as well as too narrow, and the levels' depths err with it.", "The remaining notes are on the crystal's structure and ground state.", "In a wide-gap oxide of Ti, V, Nb, Ta, Mo or W, the gap in r²SCAN is typically 0 to 15% below the measured edge of absorption, by our tests."], "values": {"host_band_gap_eV": 4.71, "stable_charges": [0, -1], "further_charges_may_be_stable": true, "transition_levels": [{"charges": "0/-1", "above_valence_band_eV": 0.97, "below_conduction_band_eV": 3.74}]}, "structure": {"cell": {"a": 8.932, "c": 7.633}, "sites": [["Sr", "3f", 0.3993, 0, 0], ["Ta", "6i", 0.7616, 0, 0.255], ["Si", "4h", "1/3", "2/3", 0.2891], ["O", "2d", "1/3", "2/3", 0.5], ["O", "3f", 0.7848, 0, 0], ["O", "3g", 0.713, 0, 0.5], ["O", "6i", 0.187, 0, 0.2713], ["O", "12l", 0.1774, 0.6868, 0.2061]], "relaxed_in": "r²SCAN", "starting_structure": "a measured one from the Crystallography Open Database"}, "ground_state": {"method": "r²SCAN", "program": "our DFT code", "energy_above_hull_meV_per_atom": 5, "magnetic_order": "none"}, "notes_on_the_results": {"notes": ["VASP then ran HSE06 on two of the defect's structures and on the perfect cell, with the atoms held. Those are the states that were stable in r²SCAN or might become so, and the hybrid hasn't tested any other charge. The valence-band top is the perfect cell's highest level, moved by r²SCAN's step from its k-point to the true top, and the gap of 4.7 eV is HSE06's by our DFT code. These values leave out spin–orbit coupling, which narrows the ground state's gap by 0.04 eV.", "As the Fermi level rises through the gap, the defect's charge goes from 0 to −1. (0/−1) lies 0.97 eV above the valence-band top and 3.74 eV below the conduction-band bottom. No positive state was found to be stable in the gap (but no starting structure put a second hole into the first one's distortion).", "Counting from the valence-band top, the study from r²SCAN's energies, in the same gap, has (0/−1) at 1.21 eV. That study's energy at a charge of 0 isn't plain r²SCAN's, whose self-interaction tends to spread a carrier. The trapped hole's energy is taken from its orbital, as calculated in the same structure without that carrier.", "At a charge of −1, it has 4 O at 1.69 to 1.74 Å, where Si had 4 O at 1.62 Å. At a charge of 0, with one unpaired electron and 74% of the atoms' spin on one O, it has 4 O at 1.70 to 1.76 Å, where Si had 4 O at 1.62 Å.", "With self-interaction taken out, the study in r²SCAN traps a hole 1.21 eV from the valence-band top, at a charge of 0. Methods can differ by half an eV or more on such a carrier, even on one structure."]}, "run_times": {"this_property": ["Our DFT code, HSE06 single point (39 atoms, 3×3×3 k-mesh): 2.5 min on 16 vCPUs (AMD EPYC).", "Our DFT code, r²SCAN single point with band energies (39 atoms, 4×4×4 k-mesh, bands at 4 k-points): 16 s on 16 vCPUs (AMD EPYC).", "Our DFT code, r²SCAN DFPT Γ-point phonons, permittivity and Born charges with their ground state (39 atoms, 3×3×3 k-mesh, further k-points of its own for the field's response): 2.7 min on 16 vCPUs (AMD EPYC).", "pydefect, finite-size charge corrections, 13 runs: 2 to 4 s each on 4 vCPUs (AMD EPYC), summing to 39 s.", "Its runs, timed or not, include those on the perfect crystal, and the semilocal search for the defect's structures."]}}